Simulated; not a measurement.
{"formula": "Ba5Sr3", "space_group": "Pmm2", "property": "magnetic ground state among collinear orders", "method": {"name": "r²SCAN", "program": "dft", "known_error": "On metals with no moment on V to Ni or in an f shell in our tests, it told rightly whether a magnet has a net moment or is an antiferromagnet in 4 of 7, gave moments to 7 of 18 that have no magnetic order, and made weak magnets' moments several times too large. Its competing phases and elements may have used any of our builds. Put on one zero, their energies agreed within 0.13 meV per atom in nine of ten, but about one magnetic run in fifty ended in another state."}, "notes": ["The moments are spins alone, and a site's is that within a sphere whose radius is about 0.4 of its atom's shortest bond.", "A label such as Ba1 counts that element's sites, in the structure's order."], "caution": "Some of these results are doubtful; see the notes after them.", "structure": {"cell": {"a": 4.491, "b": 7.179, "c": 15.571}, "sites": [["Ba", "1a", 0, 0, 0], ["Ba", "1a", 0, 0, 0.4936], ["Ba", "1b", 0, 0.5, 0.8269], ["Ba", "1c", 0.5, 0, 0.7431], ["Ba", "1d", 0.5, 0.5, 0.0864], ["Sr", "1b", 0, 0.5, 0.3317], ["Sr", "1c", 0.5, 0, 0.2496], ["Sr", "1d", 0.5, 0.5, 0.5757]], "relaxed_in": "r²SCAN", "starting_structure": "a calculated one from the Alexandria database"}, "values": {"magnetic_order": "ferromagnetic", "kind_of_order_is_decided_in_this_method": false, "net_moment_μB_per_formula_unit": 0.12, "magnetisation_T": 0.003, "site_moments_μB": {"Ba1": -0.05, "Ba2": -0.03, "Ba3": -0.03, "Ba4": -0.04, "Sr1": -0.04, "Sr2": -0.05, "Sr3": -0.04}, "spin_polarisation_at_fermi_level_percent": -1, "list_of_orders": [{"order": "parallel spins", "energy_meV_per_magnetic_atom": 0}, {"order": "spins opposed in all of the Ba1–Ba1 pairs at 4.49 Å (0.2 μB on Ba)", "energy_meV_per_magnetic_atom": 76}, {"order": "no moments", "energy_meV_per_magnetic_atom": 95}]}, "ground_state": {"method": "r²SCAN", "program": "dft", "energy_above_hull_meV_per_atom": 0}, "notes_on_the_results": {"notes": ["A rougher run with slight opposed spins ended close enough in energy to parallel spins that those may not be the lowest, so the kind of order isn't decided.", "By their coarse meshes of k-points, the list's energies can be several meV off.", "The polarisation is averaged over about 0.1 eV, and is negative since it favours the minority spin.", "The crystal's relaxation moved far from the starting structure.", "DFT often gives a metal weak moments that the real one lacks, so this one's may not be real.", "This is the lowest state found from six collinear starts. The list's distances and energies, per magnetic atom, are from rougher runs with fewer k-points, on the structure relaxed from parallel spins. With the two compared states relaxed and with the full k-points, the best other state lies 63 meV per magnetic atom higher. One rougher run, whose opposed spins are slight within the atomic spheres, ended 31 meV per magnetic atom above parallel spins, and isn't counted among the other states. So parallel spins may lead by less or not at all. The atoms that count as magnetic here are 4/5 of the Ba and all of the Sr."]}}